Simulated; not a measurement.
{"formula": "MgIn2S4", "space_group": "Imma", "property": "relaxed structure and ground state", "method": {"name": "revPBE+D3", "program": "dft", "in_general": "The crystal is relaxed with density functional theory in a plane-wave PAW code, using revPBE+D3, with spin. That is revPBE, a GGA functional, with the D3(BJ) correction for dispersion forces. DFT starts from a learned potential's guess (PET-MAD or PET-OMat) where that lies near the starting structure, and from the starting structure too where the guess goes far. A few collinear magnetic orders are tried wherever a moment survives, and the relaxation keeps the starting symmetry unless such an order lowers it. All this is at 0 K, for perfectly ordered crystals, without zero-point energy, spin–orbit coupling or a Hubbard U.", "caveats": ["The real crystal is a cubic spinel that is mostly inverse, with Mg and In mixed on the octahedral sites. This is an ordered model of the wholly inverse one, in Imma, whose a and b axes lie at 45° to the cube's."]}, "values": {"volume_Å3_per_atom": 21.79, "density_g_per_cm3": 4.16, "formation_energy_eV_per_atom": -0.916, "band_gap_eV": 1.22, "least_direct_gap_eV": 1.22, "magnetic_order": "none"}, "structure": {"cell": {"a": 7.614, "b": 7.518, "c": 10.659}, "sites": [["Mg", "4a", 0, 0, 0], ["In", "4c", 0.25, 0.25, 0.25], ["In", "4e", 0, 0.25, 0.6149], ["S", "8h", 0, 0.011, 0.2404], ["S", "8i", 0.2266, 0.25, 0.0073]], "relaxed_in": "revPBE+D3", "starting_structure": "a guess, made by putting its elements into the structure of NiFe2O4 from the Materials Project", "before_relaxation": {"space_group": "Imma", "cell": {"a": 7.584, "b": 7.587, "c": 10.657}, "sites": [["Mg", "4a", 0, 0, 0], ["In", "4c", 0.25, 0.25, 0.25], ["In", "4e", 0, 0.25, 0.6225], ["S", "8h", 0, 0.0135, 0.2477], ["S", "8i", 0.2404, 0.25, 0.0084]]}}, "notes_on_the_results": {"notes": ["Relaxed MgIn₂S₄: space group Imma, 14 atoms in the primitive cell, 21.79 Å³ per atom, 4.16 g/cm³", "Neighbours: Mg has 6 S (4 at 2.55 and 2 at 2.56 Å) [MgS₆ octahedron, angles 85 to 95°]. In1 has 6 S (2 at 2.59 and 4 at 2.62 Å) [InS₆ octahedron, angles 85 to 95°]. In2 has 4 S (2 at 2.46 and 2 at 2.50 Å) [InS₄ tetrahedron, angles 104 to 116°]. S1 has 3 In (1 at 2.50 and 2 at 2.62 Å) and 1 Mg at 2.56 Å. S2 has 2 In at 2.46 and 2.59 Å and 2 Mg at 2.55 Å. The shortest Mg–Mg distance is 3.76 Å, Mg–In 3.78 Å and In–In 3.81 Å.", "Formation energy: −0.916 eV per atom, from hcp Mg (space group P6_3/mmc), fcc In (space group Fm-3m, not its usual form) and orthorhombic S₈ (space group Fddd).", "Magnetism: no moments survive from a start with parallel spins.", "Band gap (revPBE+D3): 1.22 eV, direct, at Γ."]}, "run_times": {"this_calculation": ["The learned potential PET-MAD, first guess at the structure, which DFT may not use (14 atoms): 12 s on 4 vCPUs (Intel Xeon).", "revPBE+D3 single point, 2 runs (14 atoms): 7 s (3×3×3 k-mesh, spin-polarised) and 9 s (5×5×5 k-mesh) on 4 vCPUs (AMD EPYC).", "revPBE+D3 relaxation (14 atoms, 3×3×3 k-mesh, 6 steps): 10 s on 4 vCPUs (AMD EPYC).", "revPBE+D3 single point with band energies, 3 runs (14 atoms, 3×3×3 k-mesh): from 5 s (bands at 15 k-points) to 10 s (bands at 54 k-points) on 4 vCPUs (AMD EPYC), summing to 23 s.", "s-dftd3, D3 dispersion energies at several volumes (14 atoms): 1 s on 4 vCPUs (Intel Xeon).", "Together these used 4.1 vCPU-minutes."]}}